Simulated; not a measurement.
{"formula": "Ti2FeAl", "space_group": "P4/mmm", "property": "electric field gradients and quadrupole couplings", "method": {"name": "r²SCAN", "program": "dft", "known_error": "In our tests on 74 crystals, none a known magnet or with a U, 83 quadrupole couplings lay typically 10% from the measured ones, but small ones can be far off, and in four salts with nearly degenerate d orbitals Fe's Mössbauer splittings were mostly 1.6 to 3 times too large."}, "notes": ["The gradients are for atoms at rest. Vzz is the tensor's principal value of largest size. A coupling is the size of eQVzz/h, for the isotope's tabulated quadrupole moment Q (Stone, IAEA, INDC(NDS)-0833, 2021).", "The gradients are those of the magnetic state, whose order, uneven filling of the orbitals or slight distortion can give a site a gradient or an asymmetry that the structure's symmetry forbids. Where it makes a site's atoms differ, the largest is given. An NQR line leaves out the hyperfine field of that order, which would split it.", "The remaining notes are on the crystal's structure and ground state.", "r²SCAN puts the magnetic metals Cr, Fe and Co too low in energy beside many of their compounds, so one that has been made can seem unstable, most of all where that element is among its competing phases.", "r²SCAN can give a metal moments that are too large, or that the real one lacks, and can choose the wrong order."], "caution": "Some of these results are doubtful; see the notes after them.", "values": {"sites": {"Ti": {"Vzz_1e21_V_per_m2": 0.15, "asymmetry": 0.0, "isotope": "49Ti", "quadrupole_coupling_size_MHz": 0.91, "highest_NQR_line_MHz": 0.195}, "Fe": {"Vzz_1e21_V_per_m2": 0.43, "asymmetry": 0.0}, "Al": {"Vzz_1e21_V_per_m2": -0.7, "asymmetry": 0.0, "Vzz_axis": "along c (towards a neighbouring Fe)", "isotope": "27Al", "quadrupole_coupling_size_MHz": 2.48, "highest_NQR_line_MHz": 0.743}}}, "structure": {"cell": {"a": 3.118, "c": 6.108}, "sites": [["Ti", "2g", 0, 0, 0.2264], ["Fe", "1c", 0.5, 0.5, 0], ["Al", "1d", 0.5, 0.5, 0.5]], "relaxed_in": "r²SCAN", "starting_structure": "a calculated one from the Alexandria database"}, "ground_state": {"method": "r²SCAN", "program": "dft", "energy_above_hull_meV_per_atom": 21, "magnetic_order": "ferrimagnetic", "kind_of_order_is_decided_in_this_method": false}, "notes_on_the_results": {"notes": ["By Löwdin's projections, Al's p orbital along the axis of Vzz holds 0.99 electrons, and the two across it 0.86 each on average. These counts move charge from anions to cations, so they compare only between sites with like neighbours, and to about 0.03 electron. In our tests an imbalance of under 0.2 electron followed the gradient poorly.", "At Ti and Fe, a coarser mesh of k-points may change the gradient by up to a quarter, or by 0.04 × 10²¹ V/m² where it is small.", "The remaining notes are on the crystal's structure and ground state.", "The magnetic order is undecided, since the lowest states are too close to rank with confidence."]}, "run_times": {"this_property": ["r²SCAN single point with electric field gradients, 2 runs (4 atoms, spin-polarised): 39 s (6,498 k-points) and 62 s (16,250 k-points) on 16 vCPUs (AMD EPYC).", "r²SCAN single point (4 atoms, 3,600 k-points, spin-polarised): 40 s on 4 vCPUs (AMD EPYC).", "Together these used 30 vCPU-minutes."]}}